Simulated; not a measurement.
{"kind": "a ferroelectric domain wall's energy and its barrier to moving", "material": "ZrO₂", "phase": "the polar orthorhombic phase (Pca2₁), with its long axis a, its polar and spacer layers of oxygen stacked along b, and its polar axis c. Its non-polar parent is taken as the cubic fluorite", "condition": "a bulk crystal strained across its polar axis, by −3% in both directions, with c relaxed, as in a film", "wall": "180° wall on (100), with the tetragonal pattern kept and the polar layers in register", "domains": "B is A under the operation (−a,b,−c) about a cation's site of the cubic fluorite. The tetragonal pattern is the oxygen columns' alternating shift along a.", "route": "As the wall moves, each oxygen stays within its own tetrahedron of cations.", "method": "Plane-wave PAW DFT at 0 K, with no applied field and no zero-point energy, in our DFT code, whose builds are named with the runs below. The main method is r²SCAN+rVV10, on whose forces the structures were relaxed. The periodic cell has 120 sites and two walls, and is 51 Å long. Its first two vectors are the single domain's, and its third was free, under that domain's own stress, so that the energies are enthalpies. The two domains were joined at a plane and relaxed, from 1 start. The learned potential PET-MAD then relaxed 15 shaken or shifted copies of one wall, and found no other low form that passed our tests. The step is a climbing elastic band of 7 images, on which one wall moves by 2.56 Å to its next like place, everywhere at once. PET-MAD relaxed 6 starting paths, and DFT 1 of them, with steps that the potential proposed. For those starts and steps, a rough term for long-range electric fields was added to the potential. All that was done again in r²SCAN and PBEsol, each from its own relaxed crystal. The values in LDA and HSE06 are single points on the main method's structures, stretched to each one's own lattice, which tend to agree better than separate relaxations would. Our DFT code's energies are on a 4×4×1 k-mesh through Γ, where the relaxations had it shifted, at a cutoff of 540 eV (510 in HSE06). Its search for lower electronic states was on for each of those points, which were closed shells, without spin. A real wall moves far more easily, by small nuclei and with the help of heat.", "numerical_checks": "In a few early wurtzites and PbTiO₃, VASP's wall energies and barriers on the same structures lay within 3% of these. In 19 walls a search three times as wide changed no energy by over 0.1%, and lowered no barrier by over 3.4 mJ/m² (7%). In short cells of 17 wurtzites and PbTiO₃ the RPA's wall energies lay 3 to 14% over r²SCAN's, and its barriers within 9%. In AgI, CuI and CuBr its energies were 25 to 290% higher, and its barriers up to 41%. In nine fluorites its energies lay within 3%, but for the Pbca wall's, which were about 10 mJ/m² (35 to 71%) lower, and its barriers were up to 54% higher. In longer cells GaN's values moved by under 1%, and the energy and barrier of PbTiO₃'s 90° wall by 1.5 and 11%.", "series": ["The 180° wall on (100), with the tetragonal pattern kept and the polar layers in register, moving so that each oxygen stays within its own tetrahedron of cations, in bulk ZrO₂ that is strained across its polar axis, changing the biaxial strain"], "lab_check": "No measured wall energy, barrier or binding energy was found for HfO₂ or ZrO₂, so these values are unchecked. Of the first twelve 180° walls calculated in Hf₀.₅Zr₀.₅O₂, the main method's lowest is the one that is locally Pbca, which is the one that has been imaged (PMC8814215). That is a weak test, since earlier calculations agree. A preprint's line scans find more La at two of HfO₂'s walls than in the domains (arXiv:2603.15041), and our mark, set beforehand, was that La paired with a vacancy binds by over 0.05 eV at more than half of the walls. It does so at four of the six that were calculated, one of them by only 0.07 eV, and the other two give no binding, since the vacancy hops. That too is weak, as it tests only a sign, and our rule for telling a hop was settled after those runs.", "wall_energy_mJ_per_m2": {"r²SCAN+rVV10": 269.7, "r²SCAN": 251.2, "PBEsol": 235.1, "LDA": 233.7, "HSE06": 228.0}, "barrier_to_one_step_mJ_per_m2": {"r²SCAN+rVV10": 41.8, "r²SCAN": 43.1, "PBEsol": 49.7, "LDA": 44.8, "HSE06": 43.6}, "agreement": "The methods agree on the sign of the wall's energy, and span 15% of the largest value. The methods agree on the sign of the barrier, and span 16% of the largest value.", "frame": "The wall lies in the xy plane, with the domain A above it and B below, and a step moves it upwards, so that B grows. From the non-polar parent, A's cations are shifted against its anions towards +x, and B's towards −x, and at a 90° wall both towards +z as well. A row is a line of atoms along x.", "in_r²SCAN+rVV10": {"single_domain": {"lattice_Å": {"a": 5.113, "b": 4.909, "c": 5.19}, "tensile_stress_GPa": {"a": -15.9, "b": -14.5, "c": 0.0}, "change_of_polarisation_as_the_wall_passes_by_Berry_phases_µC_per_cm2": 128.5}, "expansion_across_the_wall_pm": -2, "offset_of_A's_cation_lattice_from_B's_along_x_and_y_pm": [23, 25], "rows_across_the_wall": {"columns": "element, height above the wall (Å), shift along x (Å) from the middle of its four cations in the cubic parent", "rows": ["O -7.7 0.613", "O -7.7 0.006", "O -5.1 0.590", "O -5.1 0.012", "O -2.6 0.495", "O -2.6 0.004", "O 0.0 0.001", "O 0.0 0.000", "O 2.6 -0.495", "O 2.6 -0.004", "O 5.1 -0.590", "O 5.1 -0.012", "O 7.7 -0.612", "O 7.7 -0.006"]}, "bonds_and_charges": {"about": "An ion's neighbours are the counter-ions within 1.27 times the mean of its three shortest bonds.", "in_a_domain": {"O": {"least_and_most_Bader_charge": [-1.35, -1.33]}, "Zr": {"ions_by_number_of_neighbours": {"7": 4}, "shortest_mean_longest_bond_Å": [2.007, 2.135, 2.209], "least_and_most_Bader_charge": [2.68, 2.68]}}, "within_2.9_Å_of_the_wall": {"O": {"least_and_most_Bader_charge": [-1.36, -1.33]}, "Zr": {"ions_by_number_of_neighbours": {"7": 4}, "shortest_mean_longest_bond_Å": [2.018, 2.131, 2.242], "least_and_most_Bader_charge": [2.68, 2.69]}}, "the_same_at_the_top_of_the_step": {"Zr": {"ions_by_number_of_neighbours": {"6": 1, "7": 4, "8": 1}, "shortest_mean_longest_bond_Å": [2.002, 2.136, 2.265], "least_and_most_Bader_charge": [2.67, 2.7]}, "O": {"least_and_most_Bader_charge": [-1.35, -1.32]}}}, "step": {"wall's_area_in_the_cell_Å2": 25.5, "images'_energies_meV": [0, 10, 31, 57, 66, 57, 32, 10, 0], "share_of_the_step's_dipole_by_formal_charges": [0.0, 0.09, 0.2, 0.34, 0.5, 0.65, 0.79, 0.9, 1.0], "furthest_move": "O, by 0.67 Å", "order": "The cell's 2 moving rows go partly out of step.", "field_that_would_tilt_every_image_below_the_start_to_first_order_MV_per_cm": 3.2}}, "in_r²SCAN": {"lattice_Å": {"a": 5.127, "b": 4.92, "c": 5.202}, "tensile_stress_GPa": {"a": -15.4, "b": -14.4, "c": 0.0}, "change_of_polarisation_as_the_wall_passes_by_Berry_phases_µC_per_cm2": 125.6}, "in_PBEsol": {"lattice_Å": {"a": 5.099, "b": 4.899, "c": 5.18}, "tensile_stress_GPa": {"a": -15.4, "b": -14.0, "c": 0.0}, "change_of_polarisation_as_the_wall_passes_by_Berry_phases_µC_per_cm2": 128.9}, "band_edges": {"about": "On the k-mesh, with the potentials lined up in the middles of the domains.", "r²SCAN+rVV10": {"gap_of_a_single_domain_eV": 4.289, "gap_of_the_cell_with_walls_eV": 4.273, "shifts_of_its_valence_and_conduction_edges_eV": [0.03, 0.02]}, "HSE06": {"gap_of_a_single_domain_eV": 5.426, "gap_of_the_cell_with_walls_eV": 5.432, "shifts_of_its_valence_and_conduction_edges_eV": [0.04, 0.05]}}, "structure_in_r²SCAN+rVV10": {"about": "The atoms within 5.5 Å of the plane where the domains were joined, in Å.", "cell": [[5.19, 0.0, 0.0], [0.0, 4.909, 0.0], [0.002, 0.001, 51.098]], "atoms": ["O 1.184 3.780 -5.166", "O 3.785 3.776 -5.027", "O 1.758 1.468 -4.510", "Zr -0.124 2.421 -3.977", "Zr 2.464 -0.215 -3.662", "O 1.167 3.358 -2.625", "O 3.776 3.355 -2.444", "O 1.630 0.797 -2.033", "O 4.295 0.787 -3.091", "Zr -0.102 -0.191 -1.390", "Zr 2.440 2.409 -1.127", "O 1.287 3.764 -0.084", "O 3.902 3.599 0.085", "O 1.304 1.336 0.427", "O 3.888 1.118 -0.425", "Zr 0.101 2.645 1.391", "Zr 2.749 0.045 1.128", "O 1.413 4.007 2.445", "O 4.022 4.004 2.626", "O 0.895 1.666 3.092", "O 3.560 1.656 2.034", "Zr 0.122 0.033 3.977", "Zr 2.725 2.668 3.663", "O 1.404 3.586 5.027", "O 4.005 3.582 5.167", "O 3.432 0.985 4.510"]}, "run_times": ["r²SCAN+rVV10 relaxation of the unit cell in our DFT code, with starts or steps proposed by the learned potential PET-MAD, and its Berry phases, 2 runs (12 atoms): 42 to 91 s each on 8 vCPUs (AMD EPYC).", "r²SCAN+rVV10 relaxations and elastic bands of a clean wall in our DFT code, with starts or steps proposed by the learned potential PET-MAD and a rough term for long-range fields (120 atoms): 3,000 s on 16 vCPUs (Intel Xeon).", "r²SCAN+rVV10 single points in our DFT code, with a search for lower electronic states (120 atoms): 388 s on 16 vCPUs (AMD EPYC).", "LDA relaxation of the unit cell in our DFT code, with starts or steps proposed by the learned potential PET-MAD, and its Berry phases, 2 runs (12 atoms): 42 to 68 s each on 8 vCPUs (AMD EPYC).", "LDA single points in our DFT code, with a search for lower electronic states (120 atoms): 96 s on 16 vCPUs (AMD EPYC).", "HSE06 relaxation of the unit cell in our DFT code, with starts or steps proposed by the learned potential PET-MAD, 2 runs (12 atoms): 51 to 67 s each on 8 vCPUs (AMD EPYC, Intel Xeon).", "HSE06 single points in our DFT code, with a search for lower electronic states (120 atoms): 78 s on one H200.", "r²SCAN relaxation of the unit cell in our DFT code, with starts or steps proposed by the learned potential PET-MAD, and its Berry phases, 2 runs (12 atoms): 49 to 66 s each on 8 vCPUs (AMD EPYC).", "r²SCAN relaxations and elastic bands of a clean wall in our DFT code, with starts or steps proposed by the learned potential PET-MAD and a rough term for long-range fields (120 atoms): 1,865 s on 16 vCPUs (AMD EPYC).", "r²SCAN elastic band in our DFT code, repeated with more images, with starts or steps proposed by the learned potential PET-MAD (120 atoms): 2,918 s on 16 vCPUs (Intel Xeon).", "r²SCAN single points in our DFT code, with a search for lower electronic states (120 atoms): 402 s on 16 vCPUs (AMD EPYC).", "PBEsol relaxation of the unit cell in our DFT code, with starts or steps proposed by the learned potential PET-MAD, and its Berry phases, 2 runs (12 atoms): 51 to 95 s each on 8 vCPUs (AMD EPYC).", "PBEsol relaxations and elastic bands of a clean wall in our DFT code, with starts or steps proposed by the learned potential PET-MAD and a rough term for long-range fields (120 atoms): 1,374 s on 16 vCPUs (AMD EPYC).", "PBEsol single points in our DFT code, with a search for lower electronic states (120 atoms): 89 s on 16 vCPUs (AMD EPYC)."]}